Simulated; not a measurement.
{"formula": "Sc3PdSe", "space_group": "Cmcm", "property": "electric field gradients and quadrupole couplings", "method": {"name": "r²SCAN", "program": "dft", "known_error": "In our tests on 74 crystals, 83 quadrupole couplings of various elements lay typically 10% from the measured ones, and within 25% four times in five, though small ones can be far off."}, "notes": ["The gradients are for atoms at rest. Vzz is the tensor's principal value of largest size. A coupling is the size of eQVzz/h, for the isotope's tabulated quadrupole moment Q (Stone, IAEA, INDC(NDS)-0833, 2021). A site's number counts its element's sites in the structure's order."], "caution": "Some of these results are doubtful; see the notes after them.", "values": {"sites": {"Sc1": {"Vzz_1e21_V_per_m2": -1.01, "asymmetry": 0.36, "Vzz_axis": "along c", "isotope": "45Sc", "quadrupole_coupling_size_MHz": 5.38, "highest_NQR_line_MHz": 1.14}, "Sc2": {"Vzz_1e21_V_per_m2": -1.38, "asymmetry": 0.88, "Vzz_axis": "at 50° to its shortest bond (to Se)", "isotope": "45Sc", "quadrupole_coupling_size_MHz": 7.34, "highest_NQR_line_MHz": 1.44}, "Pd": {"Vzz_1e21_V_per_m2": null}, "Se": {"Vzz_1e21_V_per_m2": 1.52, "asymmetry": 0.28}}}, "structure": {"cell": {"a": 3.597, "b": 11.993, "c": 9.863}, "sites": [["Sc", "4c", 0, 0.078, 0.25], ["Sc", "8f", 0, 0.347, 0.0804], ["Pd", "4c", 0, 0.745, 0.25], ["Se", "4a", 0, 0, 0]], "relaxed_in": "r²SCAN", "starting_structure": "a calculated one from the Open Quantum Materials Database"}, "ground_state": {"method": "r²SCAN", "program": "dft", "energy_above_hull_meV_per_atom": 84, "magnetic_order": "none"}, "notes_on_the_results": {"notes": ["In 10²¹ V/m², Vzz comes out as −12.2 (asymmetry 0.65) at Pd. That isn't given as a value, since it's what is left of large parts that cancel, on which our codes have disagreed.", "At Se, a coarser mesh of k-points may change the gradient by up to a quarter, or by 0.04 × 10²¹ V/m² where it is small.", "Where the asymmetry is near 1, Vzz's sign and axis say little."]}, "run_times": {"this_property": ["r²SCAN single point with electric field gradients, 2 runs (10 atoms): 12 s (864 k-points) and 43 s (1,800 k-points) on 16 vCPUs."]}}